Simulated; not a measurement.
{"material": "amorphous SiO₂/largely crystalline HfO₂ with an oxide layer of 75% Ga and 25% Ge", "family": "dipole layers between amorphous silica and largely crystalline hafnia", "design": {"dopant": "Ge", "codopant": "Ga", "share": 75}, "added_cations_1e14_per_cm2": {"Ga": 5.44, "Ge": 1.81}, "method": "Learned potentials made this structure. NEP89 quenched the two films, and PET-MAD relaxed them, and then, with every mass set to 25 u, melted the middle of the stack at 5000 K, held it at 3200 K for 4.5 ps, cooled it to 1400 K in 9 ps and then to 100 K, and relaxed it. r²SCAN at 500 eV (PAW, Γ point, dipole correction) then relaxed it for up to 12 steps, towards 0.12 eV/Å. Atoms tagged 0 stayed where the potentials put them, and those tagged 2 moved as one body. The undoped stacks' and crystalline oxides' values were calculated beforehand in the DFT code, with the same PAW files. A threshold shift is the vacuum step of a blank, which is the same stack with a layer of HfO₂, less this stack's.", "check_against_measurements": "This method missed its check: for six elements, differences between mean shifts were 0.32 V off, where 0.25 was allowed and predicting no change gives 0.44. That supports a large change's direction, and not its size. The other quantities are unchecked. No measured shift was compared for Ga. No measured shift was compared for Ge.", "limits": "There is no silicon channel, gate metal or fixed charge, and the layer was put at the interface by hand. The potentials have no explicit long-range electrostatics. PET-MAD's energies favour large dipoles more than r²SCAN's do, so it probably exaggerates differences between layers. The slab's free faces can set its gap. The melt's height is fixed by an assumed volume for each oxide, which the added thickness mostly repeats.", "note": "This is one small glass. Its step scatters from glass to glass by 0.6 to 1.2 V, depending on the layer, so only the mean of many is a prediction. A state's shares are as the DFT code divides it among the atoms, and another division would give other shares.", "zero_of_the_shifts": "The blank only adds HfO₂ to HfO₂, which should shift nothing, yet its vacuum step lies 0.26 ± 0.05 V from that of the stack with no layer, for an unknown cause. So the zero of these shifts is unsure by about that much, and those from the blank were mostly more negative than the measured ones.", "threshold_shift_of_all_cells_V": {"mean": 0.175, "standard_error": 0.072, "cells": 128, "mean_from_the_stack_with_no_layer": 0.44}, "r2SCAN": {"vacuum_step_hafnia_less_silica_eV": -2.254, "slab_gap_eV": 3.501, "highest_filled_state_shares": {"O": 0.94, "Si": 0.01, "Hf": 0.0, "Ga": 0.05, "Ge": 0.0}, "lowest_empty_state_shares": {"O": 0.43, "Si": 0.0, "Hf": 0.48, "Ga": 0.09, "Ge": 0.01}, "threshold_shift_V": 0.413, "largest_force_left_eV_per_angstrom": 0.103, "dopants": {"Ga": {"effective_coordination_number": 3.97, "oxygen_bond_angstrom": 1.868, "share_of_its_oxygens_on_Si": 0.3, "share_of_its_oxygens_on_Hf": 0.65}, "Ge": {"effective_coordination_number": 3.97, "oxygen_bond_angstrom": 1.759, "share_of_its_oxygens_on_Si": 0.25, "share_of_its_oxygens_on_Hf": 0.75}}, "Si_O_Si_bridges": 44, "oxygens_on_one_Si": 8, "O_O_bonds": 0}, "structure_from_the_learned_potentials": {"cell_angstrom": [10.5, 10.5, 29.0], "elements": "O Si O Si O O Si Si O Si O Si O O O O Si O O O O Si Si O O O Si O O O O O Si O O O O Si O O O O Si O O Si Si Si O O O Si O O Si O O O O O O Si Si O O O O O Si Si Si Si O Hf O O Hf O O O Hf Hf O O O Hf O Hf O Hf O O Hf O O O O Hf O O O O O Hf Hf O O Hf Hf O O Hf Hf O Hf O O Hf O O O O O O O O Hf O Hf O Hf O O O O O O Hf O O O Hf Hf Hf Ga Ga O O O Ge Ga Ge Ga O O O O O O Ga O O O O Ga", "tags": "001110000111110001010111100110010101011101101011111100110110000000000011112222222112121111212222121111112121222222222121111222211122121211112111111111111111111111111", "positions_angstrom": [[10.264, 2.8, 5.55], [2.263, 7.018, 7.095], [6.138, 5.105, 12.471], [7.687, 10.272, 12.138], [3.684, 7.124, 11.047], [3.798, 2.827, 8.34], [10.419, 5.594, 7.59], [8.931, 3.667, 6.059], [3.517, 6.931, 6.092], [6.299, 6.608, 13.041], [5.131, 1.479, 10.154], [3.978, 2.579, 9.946], [9.025, 6.948, 10.911], [4.483, 9.547, 10.655], [2.628, 7.058, 8.675], [5.298, 7.05, 7.915], [6.586, 6.3, 8.508], [8.367, 1.231, 12.161], [7.691, 7.498, 8.573], [6.642, 10.092, 13.326], [1.378, 5.684, 6.911], [10.262, 3.272, 13.502], [4.458, 8.356, 11.744], [9.248, 2.39, 10.023], [0.89, 2.436, 12.7], [4.754, 1.205, 6.398], [3.985, 2.627, 6.735], [7.017, 10.142, 10.667], [9.644, 2.345, 14.698], [5.816, 10.239, 8.369], [1.142, 0.468, 6.18], [5.959, 7.734, 11.95], [9.658, 3.0, 8.62], [2.653, 2.097, 10.74], [2.437, 2.69, 6.187], [2.74, 0.627, 13.008], [10.167, 6.987, 8.367], [9.069, 7.592, 12.403], [4.513, 3.956, 10.623], [3.856, 8.781, 13.17], [7.506, 3.908, 5.273], [0.786, 0.323, 11.129], [5.614, 10.463, 9.958], [3.308, 9.922, 7.49], [9.094, 3.649, 12.421], [5.055, 7.336, 6.328], [0.567, 9.628, 10.067], [9.086, 7.65, 9.407], [6.403, 5.676, 9.967], [7.017, 3.26, 10.888], [9.523, 9.164, 9.754], [5.992, 4.491, 10.977], [1.452, 8.335, 6.587], [1.031, 9.946, 8.587], [2.246, 7.017, 10.319], [0.281, 4.683, 14.05], [5.306, 8.948, 6.105], [1.389, 8.369, 10.639], [7.886, 6.935, 13.392], [5.923, 6.235, 5.463], [10.247, 4.506, 8.772], [1.723, 9.815, 7.165], [6.281, 4.722, 6.034], [6.855, 5.044, 7.523], [4.933, 3.802, 6.106], [8.547, 2.899, 7.442], [9.44, 5.187, 6.369], [0.447, 2.175, 8.035], [0.943, 2.064, 6.466], [4.836, 10.209, 7.063], [1.786, 1.356, 11.906], [8.404, 2.63, 11.381], [3.708, 2.081, 18.413], [0.742, 8.793, 17.949], [0.619, 6.421, 23.664], [0.614, 8.862, 23.725], [9.369, 2.475, 23.303], [2.365, 6.47, 21.705], [4.115, 6.42, 23.662], [2.366, 1.222, 21.721], [2.365, 7.716, 23.294], [4.028, 9.169, 17.37], [7.819, 7.816, 19.252], [9.366, 9.195, 21.912], [7.603, 0.271, 19.875], [5.868, 2.474, 23.303], [4.786, 10.413, 15.466], [5.734, 1.12, 19.503], [10.132, 1.867, 17.43], [0.28, 3.82, 18.429], [5.863, 6.474, 21.704], [2.531, 6.256, 14.202], [0.618, 5.057, 22.187], [2.366, 3.94, 21.906], [7.617, 8.863, 23.727], [0.617, 3.619, 23.722], [7.545, 5.354, 20.105], [9.366, 7.718, 23.296], [5.388, 8.29, 18.623], [5.813, 0.018, 17.812], [6.08, 2.979, 19.186], [2.554, 7.78, 18.42], [2.582, 9.239, 15.498], [9.313, 6.551, 19.609], [4.116, 10.309, 22.203], [10.371, 7.598, 16.591], [9.369, 6.47, 21.708], [8.962, 6.827, 15.405], [7.618, 10.31, 22.206], [5.868, 3.945, 21.908], [7.618, 1.177, 23.68], [2.367, 2.472, 23.303], [0.616, 10.309, 22.204], [9.37, 3.94, 21.904], [7.62, 5.057, 22.185], [0.62, 1.175, 23.68], [4.114, 8.861, 23.724], [9.554, 1.054, 19.469], [4.118, 1.175, 23.679], [7.474, 5.365, 15.501], [4.05, 5.731, 19.986], [8.91, 2.985, 19.319], [10.244, 7.219, 13.468], [5.868, 9.199, 21.916], [7.62, 3.62, 23.718], [5.867, 1.226, 21.721], [5.866, 7.717, 23.294], [6.331, 2.303, 14.268], [7.484, 9.265, 17.839], [0.908, 2.388, 19.633], [4.116, 5.056, 22.187], [2.365, 9.195, 21.912], [9.41, 9.908, 18.128], [9.367, 1.221, 21.722], [0.651, 10.413, 20.068], [7.615, 6.422, 23.658], [4.105, 0.058, 20.126], [2.374, 0.998, 19.539], [4.337, 7.489, 16.339], [4.975, 4.266, 16.031], [4.116, 3.618, 23.719], [7.476, 4.073, 18.427], [3.422, 3.096, 16.725], [5.838, 6.655, 19.574], [6.637, 3.707, 15.262], [1.216, 5.971, 13.047], [7.657, 8.01, 16.273], [7.719, 2.991, 16.684], [2.822, 1.743, 15.483], [8.932, 1.773, 16.163], [6.409, 0.577, 14.807], [3.188, 0.202, 14.654], [5.636, 6.131, 16.136], [9.302, 5.262, 18.016], [1.458, 5.881, 11.188], [2.286, 10.24, 17.939], [6.223, 5.686, 17.879], [1.843, 4.083, 17.271], [5.411, 6.713, 14.356], [2.326, 6.509, 19.743], [0.78, 5.263, 19.908], [7.909, 0.346, 16.01], [8.875, 9.18, 12.355], [0.289, 7.806, 19.568], [3.508, 7.669, 14.601]]}, "structure_after_r2SCAN": {"cell_angstrom": [10.5, 10.5, 29.0], "elements": "O Si O Si O O Si Si O Si O Si O O O O Si O O O O Si Si O O O Si O O O O O Si O O O O Si O O O O Si O O Si Si Si O O O Si O O Si O O O O O O Si Si O O O O O Si Si Si Si O Hf O O Hf O O O Hf Hf O O O Hf O Hf O Hf O O Hf O O O O Hf O O O O O Hf Hf O O Hf Hf O O Hf Hf O Hf O O Hf O O O O O O O O Hf O Hf O Hf O O O O O O Hf O O O Hf Hf Hf Ga Ga O O O Ge Ga Ge Ga O O O O O O Ga O O O O Ga", "tags": "001110000111110001010111100110010101011101101011111100110110000000000011112222222112121111212222121111112121222222222121111222211122121211112111111111111111111111111", "positions_angstrom": [[10.264, 2.8, 5.55], [2.263, 7.018, 7.095], [6.18, 5.114, 12.448], [7.676, 10.295, 12.082], [3.638, 7.114, 11.034], [3.798, 2.827, 8.34], [10.419, 5.594, 7.59], [8.931, 3.667, 6.059], [3.517, 6.931, 6.092], [6.321, 6.686, 12.869], [5.12, 1.491, 10.182], [3.975, 2.583, 9.919], [9.044, 6.969, 10.893], [4.444, 9.544, 10.528], [2.628, 7.058, 8.675], [5.298, 7.05, 7.915], [6.586, 6.3, 8.508], [8.307, 1.275, 12.149], [7.691, 7.498, 8.573], [6.592, 10.087, 13.23], [1.378, 5.684, 6.911], [10.284, 3.35, 13.288], [4.441, 8.375, 11.625], [9.229, 2.376, 10.008], [0.919, 2.654, 12.392], [4.754, 1.205, 6.398], [3.985, 2.627, 6.735], [7.017, 10.169, 10.615], [9.803, 2.218, 14.346], [5.816, 10.239, 8.369], [1.142, 0.468, 6.18], [5.962, 7.765, 11.746], [9.658, 3.0, 8.62], [2.585, 2.076, 10.524], [2.437, 2.69, 6.187], [2.648, 0.686, 12.773], [10.167, 6.987, 8.367], [9.075, 7.64, 12.37], [4.475, 3.946, 10.658], [3.836, 8.881, 13.017], [7.506, 3.908, 5.273], [0.649, 0.378, 11.056], [5.603, 10.487, 9.933], [3.308, 9.922, 7.49], [9.022, 3.728, 12.328], [5.055, 7.336, 6.328], [0.517, 9.639, 10.04], [9.084, 7.655, 9.386], [6.37, 5.672, 9.959], [6.972, 3.251, 10.815], [9.488, 9.178, 9.706], [5.964, 4.483, 10.956], [1.452, 8.335, 6.587], [1.031, 9.946, 8.587], [2.205, 7.039, 10.293], [0.259, 4.718, 13.958], [5.306, 8.948, 6.105], [1.356, 8.399, 10.641], [7.874, 6.986, 13.306], [5.923, 6.235, 5.463], [10.247, 4.506, 8.772], [1.723, 9.815, 7.165], [6.281, 4.722, 6.034], [6.855, 5.044, 7.523], [4.933, 3.802, 6.106], [8.547, 2.899, 7.442], [9.44, 5.187, 6.369], [0.447, 2.175, 8.035], [0.943, 2.064, 6.466], [4.836, 10.209, 7.063], [1.697, 1.434, 11.7], [8.356, 2.648, 11.33], [3.787, 2.53, 17.975], [0.809, 9.287, 17.669], [0.69, 6.841, 23.173], [0.685, 9.283, 23.234], [9.44, 2.895, 22.812], [2.436, 6.89, 21.214], [4.185, 6.84, 23.171], [2.437, 1.643, 21.23], [2.436, 8.136, 22.803], [4.07, 9.508, 17.038], [7.888, 8.229, 18.934], [9.436, 9.615, 21.421], [7.642, 0.711, 19.416], [5.939, 2.895, 22.812], [4.66, 10.617, 15.19], [5.782, 1.569, 19.005], [10.214, 2.128, 17.032], [0.319, 4.214, 17.968], [5.933, 6.894, 21.213], [2.475, 6.353, 14.145], [0.689, 5.478, 21.696], [2.437, 4.361, 21.415], [7.688, 9.283, 23.236], [0.687, 4.04, 23.23], [7.676, 5.728, 19.578], [9.437, 8.139, 22.804], [5.522, 8.726, 18.246], [5.862, 0.437, 17.355], [6.201, 3.397, 18.636], [2.628, 8.252, 18.093], [2.431, 9.432, 15.278], [9.399, 6.983, 19.092], [4.187, 10.73, 21.712], [10.4, 7.972, 16.469], [9.44, 6.891, 21.217], [9.051, 6.942, 15.42], [7.688, 10.731, 21.714], [5.938, 4.366, 21.417], [7.688, 1.598, 23.189], [2.438, 2.893, 22.812], [0.687, 10.73, 21.713], [9.441, 4.361, 21.413], [7.69, 5.477, 21.694], [0.69, 1.596, 23.189], [4.185, 9.281, 23.232], [9.593, 1.49, 19.014], [4.188, 1.595, 23.188], [7.437, 5.468, 15.416], [4.119, 6.137, 19.544], [8.978, 3.453, 18.743], [10.245, 7.282, 13.447], [5.938, 9.619, 21.425], [7.691, 4.04, 23.227], [5.938, 1.647, 21.23], [5.936, 8.137, 22.803], [6.161, 2.431, 13.957], [7.507, 9.634, 17.464], [0.951, 2.832, 19.202], [4.187, 5.477, 21.695], [2.436, 9.616, 21.421], [9.434, 10.289, 17.767], [9.438, 1.642, 21.231], [0.727, 10.833, 19.562], [7.685, 6.843, 23.167], [4.162, 0.485, 19.65], [2.45, 1.464, 19.074], [4.33, 7.765, 16.084], [4.983, 4.484, 15.656], [4.186, 4.038, 23.228], [7.521, 4.486, 17.751], [3.391, 3.402, 16.24], [5.953, 7.063, 19.159], [6.602, 3.894, 14.816], [1.179, 6.023, 12.976], [7.701, 8.18, 16.078], [7.767, 3.115, 16.209], [2.716, 1.964, 15.144], [8.982, 1.889, 15.809], [6.321, 0.742, 14.568], [3.043, 0.38, 14.429], [5.573, 6.356, 15.825], [9.345, 5.722, 17.344], [1.398, 5.899, 11.135], [2.376, 10.692, 17.525], [6.149, 6.03, 17.531], [1.861, 4.427, 16.804], [5.344, 6.858, 14.098], [2.4, 6.904, 19.292], [0.821, 5.667, 19.398], [7.916, 0.487, 15.672], [8.881, 9.228, 12.31], [0.386, 8.215, 19.269], [3.382, 7.839, 14.436]]}, "run_times": ["melt and quench of 2 cells with the learned potential PET-MAD, 64 runs (165 atoms): 2,608 to 5,691 s each on 4 vCPUs (AMD EPYC, Intel Xeon).", "r²SCAN relaxation, 128 runs (165 atoms): 103 to 816 s each on 16 vCPUs (AMD EPYC, Intel Xeon).", "HSE06 single point, 4 runs (165 atoms): 396 to 759 s each on 16 vCPUs (AMD EPYC)."]}